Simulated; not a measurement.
{"formula": "Ag3HgCl6", "space_group": "P2_1/c", "property": "electric field gradients and quadrupole couplings", "method": {"name": "r²SCAN+rVV10", "program": "dft", "known_error": "These runs use's own PAW data, which differ from the ground state's."}, "notes": ["The gradients are for atoms at rest. Vzz is the tensor's principal value of largest size. A coupling is the size of eQVzz/h, for the isotope's tabulated quadrupole moment Q (Stone, IAEA, INDC(NDS)-0833, 2021). A site's number counts its element's sites in the structure's order.", "Spin–orbit coupling is left out, which can move the gradients at and beside Hg. In our tests it moved some heavy elements' by next to nothing, and Bi's in Bi₂Se₃ by over half.", "We haven't compared a gradient at Hg with measurement, so the known error doesn't cover it.", "The remaining notes are on the crystal's structure and ground state.", "By the formula's charges, there are holes on its Ag, its Hg or its anions, which r²SCAN+rVV10 may spread too far. So the real crystal may have moments or a gap, as most other salts with such holes do in our calculations."], "caution": "Some of these results are doubtful; see the notes after them.", "values": {"sites": {"Ag1": {"Vzz_1e21_V_per_m2": -5.06, "asymmetry": 0.46}, "Ag2": {"Vzz_1e21_V_per_m2": 3.23, "asymmetry": 0.31}, "Hg": {"Vzz_1e21_V_per_m2": 14.8, "asymmetry": 0.87, "Vzz_axis": "towards a neighbouring Cl", "isotope": "201Hg", "quadrupole_coupling_size_MHz": 139, "highest_NQR_line_MHz": 77.6}, "Cl1": {"Vzz_1e21_V_per_m2": 13.6, "asymmetry": 0.73, "isotope": "35Cl", "quadrupole_coupling_size_MHz": 26.8, "highest_NQR_line_MHz": 14.5}, "Cl2": {"Vzz_1e21_V_per_m2": -11.6, "asymmetry": 0.65, "isotope": "35Cl", "quadrupole_coupling_size_MHz": 22.9, "highest_NQR_line_MHz": 12.2}, "Cl3": {"Vzz_1e21_V_per_m2": -6.68, "asymmetry": 0.9, "isotope": "35Cl", "quadrupole_coupling_size_MHz": 13.2, "highest_NQR_line_MHz": 7.45}}}, "structure": {"cell": {"a": 6.361, "b": 6.861, "c": 12.178, "beta": 121.02}, "sites": [["Ag", "2a", 0, 0, 0], ["Ag", "4e", 0.2233, 0.1165, 0.702], ["Hg", "2d", 0.5, 0, 0.5], ["Cl", "4e", 0.0794, 0.0736, 0.2575], ["Cl", "4e", 0.2501, 0.68, 0.0789], ["Cl", "4e", 0.4155, 0.178, 0.0947]], "relaxed_in": "r²SCAN+rVV10", "starting_structure": "a calculated one from the Alexandria database"}, "ground_state": {"method": "r²SCAN+rVV10", "program": "dft", "energy_above_hull_meV_per_atom": 41, "magnetic_order": "none"}, "notes_on_the_results": {"notes": ["At Ag1, Ag2, Cl1, Cl2 and Cl3, a coarser mesh of k-points may change the gradient by up to a quarter, or by 0.04 × 10²¹ V/m² where it is small.", "Where the asymmetry is near 1, Vzz's sign and axis say little.", "The remaining notes are on the crystal's structure and ground state.", "The crystal's relaxation moved far from the starting structure."]}, "run_times": {"this_property": ["r²SCAN+rVV10 single point with electric field gradients (20 atoms, 400 k-points): 91 s on 16 vCPUs (Intel Xeon).", "r²SCAN+rVV10 single point with electric field gradients on a coarser k-mesh as a check (20 atoms, 192 k-points): 43 s on 4 vCPUs (Intel Xeon).", "Together these used 27 vCPU-minutes."]}}